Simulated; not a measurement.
{"formula": "Li3RhH4", "space_group": "Cmcm", "property": "large polarons", "method": {"name": "r²SCAN, by Fröhlich's model and Feynman's solution of it, from the band masses, the Born charges and the vibrations at Γ", "program": "dft", "known_error": "In our tests on six simple semiconductors and halides, the electrons' coupling lay within 20% of the value that follows from measurements in five (listed by Devreese, arXiv:cond-mat/0004497) and was half of it in CuCl (whose measured phonon we took from memory), and holes, edges of d or f bands and compounds of Pb, Bi or Po weren't tested."}, "notes": ["Masses are in electron masses, at the polar phonons' energy from each band edge, and α is the Fröhlich coupling. The model leaves out short-range forces, which can trap a carrier whatever its α.", "Here k is in the reciprocal vectors of the cell that is given."], "caution": "Some of these results are doubtful; see the notes after them.", "structure": {"cell": {"a": 3.743, "b": 8.901, "c": 8.793}, "sites": [["Li", "4c", 0, 0.0099, 0.25], ["Li", "8f", 0, 0.3373, 0.0699], ["Rh", "4c", 0, 0.7015, 0.25], ["H", "8f", 0, 0.1691, 0.6132], ["H", "8f", 0, 0.4362, 0.6232]], "relaxed_in": "r²SCAN", "starting_structure": "a calculated one from the Materials Project"}, "values": {"electron_frohlich_coupling": 0.646, "electron_polaron_binding_meV": 32, "electron_polaron_mass_m_e": 0.27, "hole_frohlich_coupling": null, "hole_polaron_binding_meV": null, "hole_polaron_mass_m_e": null, "mean_longitudinal_polar_phonon_meV": 49}, "ground_state": {"method": "r²SCAN", "program": "dft", "energy_above_hull_meV_per_atom": 0, "magnetic_order": "none"}, "notes_on_the_results": {"notes": ["ε∞ is 13.62 and ε₀ is 20.1, and 1/ε∞ − 1/ε₀, as a mean over directions, is 0.0478. The longitudinal polar modes that screen most lie between 27 and 202 meV. One mean stands for them only roughly.", "Electrons, at a point near k = (0.56, 0, 0): the conductivity mass is 0.24, and α uses ⟨√m⟩² = 0.34. Summed over the polar modes, α is 0.65, and with a mean phonon of 49 meV the length √(ħ/2mω) is 15.0 Å. The polaron is bound by 32.2 meV, and its mass is 0.27. By direction and band, the masses run from about 0.087 to 1.5 or more, so one mass stands for them only roughly.", "Holes, at a point near k = (0.5, 0.09, 0.07): the conductivity mass is 0.49, and α uses ⟨√m⟩² = 1.3. Summed over the polar modes, α is 1.59, and with a mean phonon of 51 meV the length √(ħ/2mω) is 7.5 Å. The polaron is bound by 83.0 meV, and its mass is 0.83. With the band's anisotropy, the coupling adds to the polaron's mass, to first order, as α = 2.78 would in a round band. By direction and band, the masses run from about 0.13 to 46 or more, so one mass stands for them only roughly. The conductivity mass and the polaron's mass are unsure, since they depend on how the band is interpolated and averaged between the calculated directions. The band is no ellipsoid, and by a rough estimate its warping could change the polaron's mass by a tenth to a fifth. None of these numbers for the holes counts as a value, since in some directions their band turns back short of the energy at which its mass is fitted, so that the fitted masses jump from one direction to the next. By another interpolation of the bands, summed over the whole zone with any other valleys, the conductivity mass is about 0.44 instead.", "Each band within 0.12 eV of an edge is calculated out to 0.4 Å⁻¹ from it, and interpolated smoothly between the calculated directions. The conductivity mass is from the carriers' mean squared speed in those bands, by Boltzmann's weights. Their kT is set to two fifths of the phonons' energy, so that a parabolic band's current would be carried at that energy.", "For the coupling and the range of masses, a band is taken as a parabola in each direction, which understates α and the polaron's mass where it flattens further out. Where it doesn't reach the phonons' energy, the parabola is fitted where it comes nearest to that, and is rough. In the coupling, a split-off band counts by its Boltzmann factor at 300 K, or is left out if it's over 0.04 eV away and flat in some direction. A polaron's mass is the conductivity mass times the factor that Feynman's whole solution gives for the ellipsoid that best fits its band.", "With so narrow a calculated gap, ε∞ and a light band's mass can be far off, and the polarons' values with them.", "The remaining notes are on the crystal's structure and ground state.", "At its size, the gap in r²SCAN is typically 20 to 40% too narrow, by our tests, and can be under half the real one."]}, "run_times": {"this_property": ["r²SCAN DFPT Γ-point phonons, permittivity and Born charges with their ground state (16 atoms, 320 k-points, 1,280-point k-mesh for the density and further k-points of its own for the field's response): 1.9 min on 16 vCPUs (Intel Xeon).", "r²SCAN single point with band energies, 2 runs (16 atoms, 180 k-points): 6 s (bands at 99 k-points) and 9 s (bands at 393 k-points) on 16 vCPUs.", "r²SCAN single point with band energies, 3 runs (16 atoms, 180 k-points): from 9 s to 11 s (both of those: bands at 1 k-point) on 4 vCPUs (Intel Xeon), summing to 30 s.", "r²SCAN single point with band energies, 2 runs (16 atoms, 180 k-points, bands at 11 k-points): 10 s each on 4 vCPUs (Intel Xeon).", "Together these used 39 vCPU-minutes."]}}